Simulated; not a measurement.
{"formula": "Rb2CaMnBr6", "space_group": "R-3", "property": "orbital make-up of the electronic states", "method": {"name": "r²SCAN+U+rVV10 (U = 1.7 eV on Mn), with Löwdin's projections of the states", "program": "our DFT code", "known_error": "In our tests on eleven compounds of Cr to Ni, VASP's U, which acts on other orbitals than our DFT code's, gave the d states 1 to 9 points more of the valence edge, in one made the lowest empty state another band's, and moved the d states' centre up by up to 0.4 eV and the anion's p down by up to 0.6 in the five where those were compared, while another choice of orbitals often changes a share by 10 to 60% of itself."}, "notes": ["Our DFT code projects the states on free atoms' orbitals, made orthogonal by Löwdin's method, and our own script averages over energy, so counts and shares are approximate.", "A shell's centre is the mean energy of the middle 80% of its filled states, over all its element's atoms, and its marks are the means around their 10% and 90% points. Its count includes its share of the bonds, so a formally empty shell has one too.", "Energies are from the valence-band top, and states are counted down to −12 eV, or −17 for Rb 4p and Br 4p. A shell may have gaps between its marks, so its centre is a mean and needn't be a level. Weight in a distant band can pull a mark far out, and the centre too.", "The U lowers the filled states of the shell that it acts on and raises the empty ones, so these figures depend on its size.", "The shares of the highest filled and the lowest empty state are means over any states that are degenerate with them. Those within 0.3 eV can differ, since a flatter band nearby can outweigh that state.", "The rest of the states lies in shells that aren't named, such as most elements' outer s, or in no orbital, as between the atoms. Most metals' empty p shells aren't projected on, so their neighbours' counts and shares take in part of that weight.", "The empty d shell of Ca is projected on for the shares, and not for the counts.", "The d shell of Ca is wide enough to take in part of the neighbours' states, so its weight in the filled states can be too high.", "These states are calculated without spin–orbit coupling, which would split Br 4p and Rb 4p.", "The remaining notes are on the crystal's structure and ground state.", "In our tests on five chlorides and bromides, the gap in r²SCAN with a U was up to 1.5 eV too narrow.", "r²SCAN+U+rVV10 can choose the wrong magnetic order, or give one to a crystal that really has none."], "structure": {"cell": {"a": 7.773, "c": 18.52}, "sites": [["Rb", "6c", 0, 0, 0.252], ["Ca", "3a", 0, 0, 0], ["Mn", "3b", 0, 0, 0.5], ["Br", "18f", 0.0118, 0.4481, 0.2482]], "relaxed_in": "r²SCAN+U+rVV10 (U = 1.7 eV on Mn)", "starting_structure": "a calculated one from the Alexandria database"}, "values": {"filled_shells": {"Rb 4p": {"electrons_per_atom": 6.0, "centre_eV": -9.28, "lower_mark_eV": -9.3, "upper_mark_eV": -9.2}, "Mn 3d": {"electrons_per_atom": 5.2, "centre_eV": -2.86, "lower_mark_eV": -3.6, "upper_mark_eV": -0.7}, "Br 4p": {"electrons_per_atom": 5.7, "centre_eV": -1.33, "lower_mark_eV": -2.8, "upper_mark_eV": -0.4}}, "shares_within_0.3_eV_of_the_valence_band_top_percent": {"Br 4p": 80, "Mn 3d": 16, "Ca 3d": 2, "the rest": 2}, "shares_within_0.3_eV_of_the_conduction_band_bottom_percent": {"Mn 3d": 87, "Ca 3d": 4, "Br 4p": 2, "the rest": 7}, "shares_of_the_highest_filled_state_percent": {"Br 4p": 77, "Mn 3d": 19, "Ca 3d": 3, "the rest": 1}, "shares_of_the_lowest_empty_state_percent": {"Mn 3d": 80, "Ca 3d": 8, "Br 4p": 1, "the rest": 11}}, "ground_state": {"method": "r²SCAN+U+rVV10", "program": "our DFT code", "energy_above_hull_meV_per_atom": 21, "magnetic_order": "antiferromagnetic"}, "notes_on_the_results": {"notes": ["The highest energy at which Rb 4p holds most of the states is −9.22 eV, and the next band begins 5.30 eV above that.", "The remaining notes are on the crystal's structure and ground state.", "The spins lie 7.6 Å or more apart and hardly couple, so they would be paramagnetic at all but the lowest temperatures."]}, "run_times": {"this_property": ["Our DFT code, r²SCAN+U+rVV10 single point with density of states, 2 runs (20 atoms, 4×4×4 k-mesh, 9×9×9 k-mesh for the density of states, spin-polarised): 2.7 to 6.7 min each on 16 vCPUs (Intel Xeon).", "Of these, the runs added for the analysis of the shells (methods run: r²SCAN+U+rVV10) used 44 vCPU-minutes.", "Of these, the runs added for the analysis of the band edges (methods run: r²SCAN+U+rVV10) used 1.8 vCPU-hours.", "A calculation may also rest on runs that weren't added for it."]}}